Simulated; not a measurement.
{"formula": "YAuSn", "space_group": "P6_3mc", "property": "orbital make-up of the electronic states", "method": {"name": "r²SCAN, with Löwdin's projections of the states", "program": "our DFT code", "known_error": "In our tests on 61 crystals, our DFT code and VASP agreed within 0.05 eV on a centre and 1 point on a share nine times in ten, but another choice of orbitals often changes a share by 10 to 60% of itself, and typically moves a centre by 0.1 eV, or by 0.3 for an early metal's d and 0.7 for a metal's p."}, "notes": ["Our DFT code projects the states on free atoms' orbitals, made orthogonal by Löwdin's method, and our own script averages over energy, so counts and shares are approximate.", "A shell's centre is the mean energy of the middle 80% of its filled states, over all its element's atoms, and its marks are the means around their 10% and 90% points. Its count includes its share of the bonds, so a formally empty shell has one too.", "Energies are from the Fermi level, and states are counted down to −12 eV, or −17 for Y 4d, Sn 5s and Sn 5p. A shell may have gaps between its marks, so its centre is a mean and needn't be a level. Weight in a distant band can pull a mark far out, and the centre too.", "Densities of states are of both spins, and are converged to about 5%, except beside narrow peaks and in dips. Those at the Fermi level are averaged over about 0.1 eV, so beside a steep edge they take in its tail.", "The rest of the states lies in shells that aren't named, such as most elements' outer s, or in no orbital, as between the atoms. Most metals' empty p shells aren't projected on, so their neighbours' counts and shares take in part of that weight.", "The d shell of Y is wide enough to take in part of the neighbours' states, so its weight in the filled states and at the Fermi level can be too high.", "These states are calculated without spin–orbit coupling, which would split Au 5d and Sn 5p.", "The remaining notes are on the crystal's structure and ground state.", "A real form can lie above another if it is made at high pressure or temperature. DFT can also misrank two forms, as r²SCAN puts rutile above anatase, and hcp Co above bcc."], "structure": {"cell": {"a": 4.669, "c": 7.481}, "sites": [["Y", "2a", 0, 0, 0], ["Au", "2b", "1/3", "2/3", 0.1711], ["Sn", "2b", "1/3", "2/3", 0.775]], "relaxed_in": "r²SCAN", "starting_structure": "a measured one from the Crystallography Open Database"}, "values": {"filled_shells": {"Y 4d": {"electrons_per_atom": 2.1, "centre_eV": -3.14, "lower_mark_eV": -7.5, "upper_mark_eV": -1.0}, "Au 5d": {"electrons_per_atom": 9.6, "centre_eV": -5.71, "lower_mark_eV": -6.4, "upper_mark_eV": -4.5}, "Sn 5s": {"electrons_per_atom": 1.4, "centre_eV": -8.39, "lower_mark_eV": -9.8, "upper_mark_eV": -3.9}, "Sn 5p": {"electrons_per_atom": 3.2, "centre_eV": -3.31, "lower_mark_eV": -6.4, "upper_mark_eV": -1.4}}, "states_at_the_fermi_level_per_eV_per_atom": 0.12, "mean_states_per_eV_per_atom_in_ranges_from_the_fermi_level": {"−1.5 to 0 eV": 0.23, "−0.3 to 0 eV": 0.042, "0 to 0.3 eV": 0.36, "0 to 1.5 eV": 0.57}, "shares_at_the_fermi_level_percent": {"Y 4d": 63, "Sn 5p": 18, "Au 5d": 9, "Sn 5s": 1, "the rest": 9}, "states_at_the_fermi_level_per_eV_per_atom_of_its_element": {"Y 4d": 0.23, "Au 5d": 0.033, "Sn 5s": 0.004, "Sn 5p": 0.065}}, "ground_state": {"method": "r²SCAN", "program": "our DFT code", "energy_above_hull_meV_per_atom": 51, "magnetic_order": "none"}, "notes_on_the_results": {"notes": ["Within 1.5 eV of the Fermi level the density of states, per eV and atom and averaged over about 0.1 eV, is highest (1.09) at +0.85 eV. It stays above half of that from +0.68 to +1.13 eV. Within 1.5 eV of the Fermi level it is lowest (0.032) at −0.20 eV.", "The remaining notes are on the crystal's structure and ground state.", "The crystal lies 51 meV per atom above another structure of this formula, one built by analogy with a form of HoAuSn, in space group F-43m."]}, "run_times": {"this_property": ["Our DFT code, r²SCAN single point with density of states (6 atoms, 405 k-points, 2,304-point k-mesh for the density of states): 25 s on 4 vCPUs (AMD EPYC)."]}}